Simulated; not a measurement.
{"formula": "BaAg3Ga", "space_group": "Imma", "property": "plasma frequency and Fermi velocity", "method": {"name": "r²SCAN", "program": "The DFT code and BoltzTraP2 26.3.1", "known_error": "In our tests on 28 metals, its plasma frequencies missed the measured ones by 13% in the median and were mostly too high, most of all in the magnets Fe and FeSn, at 1.7 and 2.6 times the measured."}, "notes": ["BoltzTraP2 interpolated the bands from 1199 irreducible k-points. The sums over the Fermi surface are at 300 K, without spin–orbit coupling. The plasma frequency is Drude's, unscreened. All electrons are taken to have one mean free path λ, which isn't calculated. Correlations that make electrons heavier are left out."], "values": {"plasma_frequency_eV": 3.3, "rms_fermi_velocity_1e5_m_per_s": 5.43, "resistivity_times_mean_free_path_1e-16_ohm_m2": 25.8, "lowest_plasma_frequency_eV": 3.24, "highest_plasma_frequency_eV": 3.4, "resistivity_times_mean_free_path_along_best_axis_1e-16_ohm_m2": 23.4, "resistivity_times_mean_free_path_along_worst_axis_1e-16_ohm_m2": 28.0}, "structure": {"cell": {"a": 6.27, "b": 9.87, "c": 8.088}, "sites": [["Ba", "4e", 0, 0.25, 0.429], ["Ag", "4e", 0, 0.25, 0.8971], ["Ag", "8g", 0.25, 0.5436, 0.25], ["Ga", "4a", 0, 0, 0]], "relaxed_in": "r²SCAN", "starting_structure": "a calculated one from the Alexandria database"}, "ground_state": {"method": "r²SCAN", "program": "dft", "energy_above_hull_meV_per_atom": 54, "magnetic_order": "none"}, "notes_on_the_results": {"notes": ["The plasma frequency is 3.40 eV along b, 3.25 along c and 3.24 along a, with a root mean square of 3.30. On their own k-mesh, these sums have 0.35 states per eV and atom at the Fermi level.", "The resistivity times λ is 23.4 × 10⁻¹⁶ Ω m² along b, 26.4 along c and 28.0 along a, with a harmonic mean of 25.8.", "The remaining notes are on the crystal's structure and ground state.", "Another structure of this formula, one from Alexandria in space group Fmm2, lies 24 meV per atom below the crystal."]}, "run_times": {"this_property": ["r²SCAN single point with band energies, 7 runs (10 atoms, 192 k-points): from 12 s (bands at 144 k-points) to 63 s (bands at 1,199 k-points) on 16 vCPUs (Intel Xeon), summing to 3.9 min.", "BoltzTraP2, band interpolation and Boltzmann transport, 4 runs (10 atoms, 5 bands): from 3 s (59 irreducible k-points) to 8 s (1,199 irreducible k-points) on 4 vCPUs (AMD EPYC), summing to 17 s.", "Together these used 64 vCPU-minutes."]}}